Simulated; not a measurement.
{"formula": "Mg4PtAu2", "space_group": "R-3m", "property": "Bader charges", "method": {"name": "r²SCAN, with Bader's analysis of the density", "program": "our DFT code", "known_error": "In our tests on over 100 crystals, our DFT code's and VASP's mean charges of an element differed by 0.01 e in the median, and by about 0.3 e at most, in perchlorates, where our DFT code's match a calculation with all the electrons."}, "notes": ["A Bader charge is not an oxidation state: in a salt it's usually smaller, and in an alloy it also counts how the atoms share the space.", "Our own script averages the atoms' charges, and gives any maximum of the density on a bond between two like atoms of a non-metal or metalloid to those atoms.", "Electrons between the atoms, as in an electride, count as an atom's unless the density has a maximum there.", "The values leave out spin–orbit coupling."], "structure": {"cell": {"a": 4.51, "c": 22.046}, "sites": [["Mg", "6c", 0, 0, 0.1264], ["Mg", "6c", 0, 0, 0.3757], ["Pt", "3a", 0, 0, 0], ["Au", "6c", 0, 0, 0.2508]], "relaxed_in": "r²SCAN", "starting_structure": "a calculated one from the Alexandria database"}, "values": {"mean_charges_e": {"Mg": 1.58, "Pt": -1.94, "Au": -2.2}, "mean_basin_volumes_Å3": {"Mg": 6.2, "Pt": 28.7, "Au": 37.9}}, "ground_state": {"method": "r²SCAN", "program": "our DFT code", "energy_above_hull_meV_per_atom": 2, "magnetic_order": "none"}, "run_times": {"this_property": ["Our DFT code, r²SCAN single point with Bader charges (7 atoms, 864 k-points): 19 s on 4 vCPUs (AMD EPYC)."]}}